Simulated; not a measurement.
{"material": "AuCu on BP(110)", "family": "metallic compounds on III–V and II–VI semiconductors", "design": {"semiconductor": "BP", "face": "(110)", "contact": "AuCu"}, "name": "AuCu on BP(110)", "semiconductor": "BP", "semiconductor_face": "(110)", "contact": "AuCu", "contact_structure": "relaxed from COD 9004223", "contact_space_group": "P4/mmm", "spin": "none, so any magnetic order is left out", "terminating_element": null, "segregated_element": null, "method": "Periodic cells of alternating semiconductor and contact, each with two interfaces and its own orientation of the contact, which takes the strain. The learned potential PET-MAD chose each cell's endings and arrangement. Our DFT code then relaxed all but the semiconductor's middle in r²SCAN (PAW, 480 eV). A barrier joins r²SCAN's Fermi level to the bulk's HSE06 band edges through the electrostatic potential in that middle, with spin–orbit coupling in the valence edge. It and the interface energy are means of the cell's two interfaces. The interface energy is against the bulk semiconductor and the strained contact, whose strain energy is the learned potential's, at the chemical potentials given, which are in the middle of any range that is left free, and against the pure element for any added atoms. That with no reservoir has each cell at the potentials that favour it least, of those that the two crystals allow. A relaxation has settled once its forces are under 0.12 eV/Å and the next step promises under 0.03 eV, or once they are under 0.35 eV/Å and two steps have gained under 0.03 eV.", "check_against_measurements": {"summary": "This method failed its comparison with measurements on such contacts. Against 47 published barriers of cleanly laid contacts on III–V crystals, nearly all pure metals and two on an antimony-covered face, it was 0.30 eV off (root mean square), and 0.19 eV too low on average. The difference between two contacts on one crystal was 0.22 eV off, which is worse than the 0.17 eV of predicting none, though the difference between two semiconductors under one metal did beat that. These compounds, the ordered alloys and interface energies are unchecked. So these values are this method's, and aren't known to be a real contact's.", "properties": {}}, "notes": ["every interface is clean and at 0 K; the search lets the outer 3 to 4 Å of each crystal mix, which for a reactive metal can take up most or all of the contact, as that may be only 11 Å thick", "the search is short and can miss the lowest arrangement, and the barriers have no image lowering or band bending", "the k-mesh is shifted to leave out the zone's centre, so states at a band's very edge aren't sampled; a negative barrier means that the Fermi level lies in the band, and its size is rough", "VASP supplied the band edges' small steps from the k-mesh to the true extrema, and the spin–orbit shift"], "electron_barrier_eV": 1.23, "hole_barrier_eV": 0.72, "hse06_band_gap_eV": 1.95, "interface_energy_J_per_m2": 1.8, "interface_energy_with_no_reservoir_J_per_m2": 1.82, "values_are": "means over the cells", "cells_without_a_result": 0, "barrier_standard_error_eV": 0.1, "barrier_standard_error_is": "from the 0.14 eV by which such a contact's cells usually scatter", "chemical_potentials_against_the_elements_eV": {"B": -0.48, "P": -0.48, "Au": -0.06, "Cu": -0.06}, "cells": [{"contact_face": "(110)", "contact_strains_percent": [3.5, -1.4], "area_angstrom2": 58.1, "formula": "Au28B48Cu28P48", "electron_barrier_eV": 1.23, "hole_barrier_eV": 0.72, "interface_energy_J_per_m2": 1.7, "k_mesh": [6, 4, 1], "largest_force_eV_per_angstrom": 0.035, "relaxation_settled": true, "thickest_mixed_layer_angstrom": 0.0, "contact_atoms": 56, "contact_atoms_over_3.6_angstrom_from_the_semiconductors": 40, "structure_from_the_learned_potential": {"lattice_angstrom": [[3.205, 4.532, 0.0], [-9.614, 4.532, 0.0], [-5.656, 1.142, 33.891]], "species": ["Cu", "Au", "Cu", "Au", "Au", "Au", "Cu", "Cu", "Cu", "Au", "Au", "Cu", "Au", "Cu", "Cu", "Au", "P", "P", "P", "B", "B", "P", "B", "B", "P", "P", "P", "P", "B", "B", "B", "B", "B", "P", "B", "P", "B", "P", "B", "P", "B", "P", "B", "P", "B", "P", "B", "P", "B", "P", "B", "P", "B", "P", "B", "P", "B", "P", "B", "P", "B", "P", "B", "P", "B", "P", "B", "P", "B", "P", "B", "P", "B", "P", "B", "P", "B", "P", "B", "P", "B", "P", "B", "P", "B", "P", "B", "P", "B", "P", "B", "P", "B", "P", "B", "P", "B", "B", "B", "B", "P", "P", "P", "P", "B", "B", "P", "B", "B", "P", "P", "P", "Au", "Cu", "Cu", "Au", "Cu", "Au", "Au", "Cu", "Cu", "Cu", "Au", "Au", "Au", "Cu", "Au", "Cu", "Au", "Au", "Au", "Au", "Cu", "Cu", "Cu", "Cu", "Au", "Au", "Au", "Au", "Cu", "Cu", "Cu", "Cu", "Au", "Au", "Au", "Au", "Cu", "Cu", "Cu", "Cu"], "cartesian_positions_angstrom": [[-0.689, 5.543, -13.157], [-7.127, 5.565, -12.871], [-4.793, 4.268, -12.823], [-3.175, 6.49, -12.904], [1.782, 4.526, -12.876], [-2.32, 3.284, -12.938], [-5.494, 7.824, -12.832], [0.141, 2.223, -12.734], [-6.696, 3.848, -10.976], [-0.245, 4.214, -10.974], [-4.455, 2.292, -10.944], [-7.564, 7.283, -10.851], [-5.151, 6.013, -10.793], [-1.77, 1.795, -10.767], [-2.924, 4.712, -10.726], [-9.065, 5.089, -10.626], [-6.375, 7.944, -8.846], [-3.161, 3.447, -8.84], [-6.412, 3.388, -8.802], [1.587, 2.324, -8.764], [-4.797, 6.83, -8.749], [-0.017, 3.367, -8.768], [-1.607, 2.314, -8.706], [-4.78, 2.393, -8.687], [-8.004, 5.659, -7.246], [-1.586, 5.664, -7.232], [-1.606, 1.115, -7.224], [-4.807, 5.654, -7.227], [-6.408, 4.548, -7.213], [-0.006, 0.016, -7.206], [0.003, 4.547, -7.196], [-3.194, 4.569, -7.194], [-4.805, 6.796, -5.61], [-6.41, 3.403, -5.616], [-4.801, 2.274, -5.609], [-3.197, 3.406, -5.615], [-8.009, 6.797, -5.617], [-6.406, 7.932, -5.616], [-1.6, 2.263, -5.607], [0.0, 3.397, -5.61], [-6.409, 4.532, -4.006], [-4.807, 5.665, -4.006], [-3.205, 4.532, -4.006], [-1.602, 5.665, -4.006], [-9.614, 4.532, -4.006], [-8.012, 5.665, -4.006], [0.0, 4.532, -4.006], [-1.602, 1.133, -4.006], [-4.807, 6.798, -2.403], [-6.409, 3.399, -2.403], [-4.807, 2.266, -2.403], [-3.205, 3.399, -2.403], [-8.012, 6.798, -2.403], [-6.409, 7.931, -2.403], [-1.602, 2.266, -2.403], [0.0, 3.399, -2.403], [-6.409, 4.532, -0.801], [-4.807, 5.665, -0.801], [-3.205, 4.532, -0.801], [-1.602, 5.665, -0.801], [-6.409, 9.064, -0.801], [-8.012, 5.665, -0.801], [0.0, 4.532, -0.801], [-1.602, 1.133, -0.801], [-4.807, 6.798, 0.801], [-6.409, 3.399, 0.801], [-4.807, 2.266, 0.801], [-3.205, 3.399, 0.801], [-8.012, 6.798, 0.801], [-6.409, 7.931, 0.801], [-1.602, 2.266, 0.801], [0.0, 3.399, 0.801], [-6.409, 4.532, 2.403], [-4.807, 5.665, 2.403], [-3.205, 4.532, 2.403], [-1.602, 5.665, 2.403], [-9.614, 4.532, 2.403], [-8.012, 5.665, 2.403], [0.0, 4.532, 2.403], [-1.602, 1.133, 2.403], [-4.807, 6.798, 4.006], [-6.409, 3.399, 4.006], [-4.807, 2.266, 4.006], [-3.205, 3.399, 4.006], [-8.012, 6.798, 4.006], [-6.409, 7.931, 4.006], [-1.602, 2.266, 4.006], [0.0, 3.399, 4.006], [-6.409, 4.538, 5.61], [-4.805, 5.67, 5.616], [-3.208, 4.528, 5.605], [-1.607, 5.66, 5.608], [-9.616, 4.528, 5.611], [-8.017, 5.666, 5.616], [-0.002, 4.53, 5.617], [-1.603, 1.131, 5.615], [-4.805, 6.83, 7.196], [-4.812, 2.278, 7.192], [-1.616, 2.278, 7.203], [1.595, 2.276, 7.215], [-6.417, 7.915, 7.227], [-3.216, 3.377, 7.219], [-6.402, 3.395, 7.232], [-0.001, 3.387, 7.244], [-6.395, 4.655, 8.689], [-3.221, 4.577, 8.698], [-1.632, 5.626, 8.762], [-0.004, 0.029, 8.747], [-0.028, 4.586, 8.759], [-8.028, 5.648, 8.808], [-4.777, 5.707, 8.846], [-1.582, 1.14, 8.843], [-1.068, 2.829, 10.622], [-4.555, 6.972, 10.736], [-3.398, 4.057, 10.751], [-6.764, 8.309, 10.803], [0.424, 5.033, 10.843], [-6.092, 4.556, 10.947], [-1.875, 6.478, 10.962], [-8.309, 6.156, 10.976], [-1.487, 4.501, 12.722], [-0.705, 1.078, 12.844], [-3.962, 5.499, 12.928], [-3.054, 2.274, 12.872], [-8.016, 4.251, 12.907], [-6.418, 6.555, 12.831], [0.864, 3.346, 12.877], [-5.554, 3.227, 13.144], [-1.898, 5.944, 14.954], [-5.992, 5.041, 14.96], [-6.748, 8.303, 14.887], [-1.144, 2.862, 14.891], [-4.297, 7.191, 14.962], [-8.43, 6.092, 14.85], [0.57, 5.082, 14.883], [-3.63, 3.79, 14.973], [-3.947, 5.504, 16.976], [-7.968, 4.405, 16.905], [0.854, 3.318, 16.9], [-3.138, 2.13, 16.998], [-6.361, 6.674, 17.004], [-0.729, 1.064, 16.831], [-1.547, 4.393, 17.073], [-5.564, 3.22, 16.872], [-5.92, 4.838, 18.945], [-6.799, 8.488, 18.9], [-1.142, 2.606, 19.0], [-1.956, 6.213, 19.015], [-8.291, 6.122, 18.887], [0.364, 4.916, 19.044], [-3.464, 3.891, 19.033], [-4.428, 7.232, 18.932]]}, "structure_relaxed_in_r2scan": {"lattice_angstrom": [[3.205, 4.532, 0.0], [-9.614, 4.532, 0.0], [-5.69, 1.127, 33.78]], "species": ["Cu", "Au", "Cu", "Au", "Au", "Au", "Cu", "Cu", "Cu", "Au", "Au", "Cu", "Au", "Cu", "Cu", "Au", "P", "P", "P", "B", "B", "P", "B", "B", "P", "P", "P", "P", "B", "B", "B", "B", "B", "P", "B", "P", "B", "P", "B", "P", "B", "P", "B", "P", "B", "P", "B", "P", "B", "P", "B", "P", "B", "P", "B", "P", "B", "P", "B", "P", "B", "P", "B", "P", "B", "P", "B", "P", "B", "P", "B", "P", "B", "P", "B", "P", "B", "P", "B", "P", "B", "P", "B", "P", "B", "P", "B", "P", "B", "P", "B", "P", "B", "P", "B", "P", "B", "B", "B", "B", "P", "P", "P", "P", "B", "B", "P", "B", "B", "P", "P", "P", "Au", "Cu", "Cu", "Au", "Cu", "Au", "Au", "Cu", "Cu", "Cu", "Au", "Au", "Au", "Cu", "Au", "Cu", "Au", "Au", "Au", "Au", "Cu", "Cu", "Cu", "Cu", "Au", "Au", "Au", "Au", "Cu", "Cu", "Cu", "Cu", "Au", "Au", "Au", "Au", "Cu", "Cu", "Cu", "Cu"], "cartesian_positions_angstrom": [[-0.658, 5.552, -13.141], [-7.107, 5.563, -12.832], [-4.791, 4.242, -12.766], [-3.16, 6.464, -12.862], [1.796, 4.529, -12.835], [-2.297, 3.295, -12.919], [-5.473, 7.816, -12.805], [0.162, 2.216, -12.689], [-6.677, 3.838, -10.96], [-0.253, 4.192, -10.942], [-4.419, 2.285, -10.915], [-7.53, 7.28, -10.856], [-5.128, 6.012, -10.766], [-1.768, 1.785, -10.765], [-2.91, 4.689, -10.716], [-9.051, 5.086, -10.586], [-6.39, 7.942, -8.82], [-3.172, 3.44, -8.808], [-6.433, 3.381, -8.789], [1.576, 2.325, -8.765], [-4.816, 6.823, -8.743], [-0.03, 3.369, -8.747], [-1.613, 2.317, -8.698], [-4.791, 2.4, -8.679], [-8.013, 5.659, -7.237], [-1.593, 5.669, -7.225], [-1.614, 1.115, -7.214], [-4.822, 5.651, -7.215], [-6.419, 4.547, -7.203], [-0.014, 0.019, -7.193], [-0.006, 4.554, -7.189], [-3.201, 4.581, -7.18], [-4.812, 6.796, -5.61], [-6.415, 3.401, -5.617], [-4.807, 2.278, -5.612], [-3.202, 3.407, -5.615], [-8.014, 6.798, -5.618], [-6.41, 7.93, -5.613], [-1.606, 2.268, -5.608], [-0.002, 3.397, -5.612], [-6.409, 4.532, -4.006], [-4.807, 5.665, -4.006], [-3.205, 4.532, -4.006], [-1.602, 5.665, -4.006], [-9.614, 4.532, -4.006], [-8.012, 5.665, -4.006], [0.0, 4.532, -4.006], [-1.602, 1.133, -4.006], [-4.807, 6.798, -2.403], [-6.409, 3.399, -2.403], [-4.807, 2.266, -2.403], [-3.205, 3.399, -2.403], [-8.012, 6.798, -2.403], [-6.409, 7.931, -2.403], [-1.602, 2.266, -2.403], [0.0, 3.399, -2.403], [-6.409, 4.532, -0.801], [-4.807, 5.665, -0.801], [-3.205, 4.532, -0.801], [-1.602, 5.665, -0.801], [-6.409, 9.064, -0.801], [-8.012, 5.665, -0.801], [0.0, 4.532, -0.801], [-1.602, 1.133, -0.801], [-4.807, 6.798, 0.801], [-6.409, 3.399, 0.801], [-4.807, 2.266, 0.801], [-3.205, 3.399, 0.801], [-8.012, 6.798, 0.801], [-6.409, 7.931, 0.801], [-1.602, 2.266, 0.801], [0.0, 3.399, 0.801], [-6.409, 4.532, 2.403], [-4.807, 5.665, 2.403], [-3.205, 4.532, 2.403], [-1.602, 5.665, 2.403], [-9.614, 4.532, 2.403], [-8.012, 5.665, 2.403], [0.0, 4.532, 2.403], [-1.602, 1.133, 2.403], [-4.807, 6.798, 4.006], [-6.409, 3.399, 4.006], [-4.807, 2.266, 4.006], [-3.205, 3.399, 4.006], [-8.012, 6.798, 4.006], [-6.409, 7.931, 4.006], [-1.602, 2.266, 4.006], [0.0, 3.399, 4.006], [-6.41, 4.545, 5.615], [-4.805, 5.676, 5.616], [-3.21, 4.536, 5.609], [-1.606, 5.665, 5.614], [-9.62, 4.531, 5.613], [-8.019, 5.668, 5.62], [-0.004, 4.534, 5.62], [-1.605, 1.134, 5.616], [-4.803, 6.846, 7.186], [-4.816, 2.29, 7.194], [-1.617, 2.29, 7.197], [1.59, 2.281, 7.208], [-6.424, 7.919, 7.221], [-3.22, 3.387, 7.217], [-6.403, 3.41, 7.234], [-0.003, 3.395, 7.239], [-6.397, 4.667, 8.699], [-3.222, 4.59, 8.706], [-1.632, 5.634, 8.75], [-0.012, 0.031, 8.75], [-0.026, 4.594, 8.765], [-8.037, 5.655, 8.799], [-4.782, 5.718, 8.818], [-1.586, 1.146, 8.822], [-1.059, 2.813, 10.604], [-4.545, 6.952, 10.752], [-3.393, 4.019, 10.759], [-6.744, 8.31, 10.79], [0.451, 5.022, 10.856], [-6.055, 4.543, 10.935], [-1.886, 6.449, 10.943], [-8.293, 6.145, 10.969], [-1.469, 4.487, 12.692], [-0.694, 1.058, 12.843], [-3.945, 5.48, 12.92], [-3.045, 2.263, 12.856], [-8.007, 4.251, 12.896], [-6.402, 6.535, 12.8], [0.88, 3.338, 12.864], [-5.542, 3.222, 13.15], [-1.89, 5.893, 14.927], [-5.985, 5.064, 14.938], [-6.728, 8.247, 14.868], [-1.151, 2.899, 14.864], [-4.264, 7.196, 14.93], [-8.45, 6.077, 14.814], [0.608, 5.087, 14.852], [-3.651, 3.754, 14.962], [-3.947, 5.5, 16.935], [-7.962, 4.407, 16.859], [0.853, 3.319, 16.86], [-3.145, 2.087, 16.972], [-6.354, 6.666, 17.004], [-0.717, 1.064, 16.745], [-1.558, 4.37, 17.069], [-5.564, 3.204, 16.807], [-5.91, 4.794, 18.89], [-6.811, 8.517, 18.835], [-1.148, 2.544, 18.948], [-1.972, 6.234, 18.966], [-8.267, 6.128, 18.823], [0.328, 4.875, 19.016], [-3.438, 3.889, 18.976], [-4.454, 7.219, 18.874]]}}, {"contact_face": "(100)", "contact_strains_percent": [3.0, -6.6], "area_angstrom2": 58.1, "formula": "Au30B48Cu24P48", "electron_barrier_eV": 1.23, "hole_barrier_eV": 0.72, "interface_energy_J_per_m2": 1.89, "k_mesh": [6, 4, 1], "largest_force_eV_per_angstrom": 0.095, "relaxation_settled": true, "thickest_mixed_layer_angstrom": 0.0, "contact_atoms": 54, "contact_atoms_over_3.6_angstrom_from_the_semiconductors": 39, "structure_from_the_learned_potential": {"lattice_angstrom": [[3.205, 4.532, 0.0], [-9.614, 4.532, 0.0], [-1.118, 0.016, 33.79]], "species": ["Au", "Au", "Au", "Au", "Au", "Au", "Cu", "Cu", "Cu", "Cu", "Cu", "Cu", "Au", "Au", "Au", "Au", "Au", "Au", "P", "P", "P", "B", "P", "B", "B", "B", "P", "P", "B", "P", "B", "B", "P", "B", "B", "P", "B", "P", "B", "P", "B", "P", "B", "P", "B", "P", "B", "P", "B", "P", "B", "P", "B", "P", "B", "P", "B", "P", "B", "P", "B", "P", "B", "P", "B", "P", "B", "P", "B", "P", "B", "P", "B", "P", "B", "P", "B", "P", "B", "P", "B", "P", "B", "P", "B", "P", "B", "P", "B", "P", "B", "P", "B", "P", "B", "P", "B", "P", "B", "P", "B", "B", "P", "B", "P", "P", "B", "B", "B", "P", "B", "P", "P", "P", "Au", "Au", "Au", "Au", "Au", "Au", "Cu", "Cu", "Cu", "Cu", "Cu", "Cu", "Au", "Au", "Au", "Au", "Au", "Au", "Cu", "Cu", "Cu", "Cu", "Cu", "Cu", "Au", "Au", "Au", "Au", "Au", "Au", "Cu", "Cu", "Cu", "Cu", "Cu", "Cu"], "cartesian_positions_angstrom": [[-5.033, 6.736, -13.925], [-6.694, 4.486, -13.897], [-3.844, 2.093, -13.869], [0.248, 2.243, -13.858], [1.821, 4.527, -13.847], [-2.266, 4.377, -13.827], [-7.129, 6.797, -12.526], [-2.871, 6.725, -12.536], [-4.54, 4.391, -12.535], [-8.887, 4.476, -12.401], [-1.761, 2.224, -12.246], [-0.188, 4.364, -12.203], [-4.063, 2.056, -10.958], [-4.959, 6.665, -11.003], [0.648, 2.082, -10.87], [-6.708, 4.59, -10.943], [-2.63, 4.575, -10.84], [1.606, 5.046, -10.289], [-6.41, 3.432, -8.855], [-6.48, 7.97, -8.816], [-3.136, 3.395, -8.822], [-4.783, 2.376, -8.785], [0.022, 3.387, -8.788], [-1.571, 2.254, -8.73], [-4.835, 6.927, -8.775], [1.583, 2.33, -8.643], [-4.813, 5.67, -7.278], [-1.594, 5.687, -7.262], [-3.188, 4.57, -7.233], [-8.013, 5.614, -7.212], [-6.4, 4.536, -7.22], [-0.002, 4.566, -7.192], [-1.59, 1.124, -7.174], [-0.011, -0.008, -7.174], [-4.801, 6.792, -5.625], [-6.402, 3.4, -5.619], [-4.8, 2.274, -5.619], [-3.203, 3.419, -5.624], [-8.013, 6.791, -5.61], [-6.407, 7.917, -5.601], [-1.605, 2.278, -5.593], [-0.002, 3.403, -5.612], [-6.409, 4.532, -4.006], [-4.807, 5.665, -4.006], [-3.205, 4.532, -4.006], [-1.602, 5.665, -4.006], [-9.614, 4.532, -4.006], [-8.012, 5.665, -4.006], [0.0, 4.532, -4.006], [-1.602, 1.133, -4.006], [-4.807, 6.798, -2.403], [-6.409, 3.399, -2.403], [-4.807, 2.266, -2.403], [-3.205, 3.399, -2.403], [-8.012, 6.798, -2.403], [-6.409, 7.931, -2.403], [-1.602, 2.266, -2.403], [0.0, 3.399, -2.403], [-6.409, 4.532, -0.801], [-4.807, 5.665, -0.801], [-3.205, 4.532, -0.801], [-1.602, 5.665, -0.801], [-6.409, 9.064, -0.801], [-8.012, 5.665, -0.801], [0.0, 4.532, -0.801], [-1.602, 1.133, -0.801], [-4.807, 6.798, 0.801], [-6.409, 3.399, 0.801], [-4.807, 2.266, 0.801], [-3.205, 3.399, 0.801], [-8.012, 6.798, 0.801], [-6.409, 7.931, 0.801], [-1.602, 2.266, 0.801], [0.0, 3.399, 0.801], [-6.409, 4.532, 2.403], [-4.807, 5.665, 2.403], [-3.205, 4.532, 2.403], [-1.602, 5.665, 2.403], [-9.614, 4.532, 2.403], [-8.012, 5.665, 2.403], [0.0, 4.532, 2.403], [-1.602, 1.133, 2.403], [-4.807, 6.798, 4.006], [-6.409, 3.399, 4.006], [-4.807, 2.266, 4.006], [-3.205, 3.399, 4.006], [-8.012, 6.798, 4.006], [-6.409, 7.931, 4.006], [-1.602, 2.266, 4.006], [0.0, 3.399, 4.006], [-6.416, 4.521, 5.612], [-4.81, 5.647, 5.6], [-3.203, 4.523, 5.625], [-1.601, 5.663, 5.618], [-9.622, 4.54, 5.595], [-8.019, 5.664, 5.608], [0.001, 4.537, 5.62], [-1.605, 1.149, 5.624], [-4.827, 6.784, 7.175], [-6.407, 7.916, 7.176], [1.589, 2.296, 7.185], [-4.805, 2.264, 7.218], [-6.42, 3.34, 7.212], [-1.592, 2.296, 7.235], [-3.217, 3.396, 7.274], [-0.0, 3.418, 7.263], [-6.441, 4.589, 8.642], [-3.245, 4.653, 8.768], [-6.393, 9.049, 8.73], [-8.001, 5.648, 8.778], [0.014, 4.637, 8.79], [-1.547, 1.125, 8.831], [-4.89, 5.693, 8.817], [-1.616, 5.688, 8.853], [-6.453, 7.299, 10.288], [-1.065, 2.274, 10.876], [-1.943, 6.854, 10.933], [-7.425, 4.346, 10.858], [-3.392, 4.392, 10.994], [0.693, 4.302, 10.968], [1.397, 2.085, 12.229], [3.019, 4.466, 12.263], [-4.137, 6.736, 12.359], [-3.005, 2.14, 12.549], [-1.328, 4.471, 12.546], [-5.572, 4.534, 12.485], [-0.712, 2.115, 13.818], [-6.199, 6.772, 13.867], [-7.772, 4.486, 13.865], [0.918, 4.361, 13.855], [-1.973, 6.78, 13.898], [-3.514, 4.5, 13.93], [-1.314, 4.443, 15.314], [-4.084, 6.779, 15.425], [2.983, 4.442, 15.448], [-2.934, 2.173, 15.294], [-5.671, 4.518, 15.431], [1.358, 2.152, 15.446], [-0.821, 2.208, 16.835], [-3.483, 4.466, 16.866], [-6.15, 6.734, 16.982], [0.786, 4.473, 16.837], [-1.873, 6.728, 16.846], [-7.746, 4.463, 16.993], [-1.344, 4.45, 18.324], [-3.943, 6.685, 18.444], [2.849, 4.529, 18.42], [-2.931, 2.201, 18.32], [-5.563, 4.413, 18.465], [1.264, 2.266, 18.41]]}, "structure_relaxed_in_r2scan": {"lattice_angstrom": [[3.205, 4.532, 0.0], [-9.614, 4.532, 0.0], [-1.1, 0.012, 33.721]], "species": ["Au", "Au", "Au", "Au", "Au", "Au", "Cu", "Cu", "Cu", "Cu", "Cu", "Cu", "Au", "Au", "Au", "Au", "Au", "Au", "P", "P", "P", "B", "P", "B", "B", "B", "P", "P", "B", "P", "B", "B", "P", "B", "B", "P", "B", "P", "B", "P", "B", "P", "B", "P", "B", "P", "B", "P", "B", "P", "B", "P", "B", "P", "B", "P", "B", "P", "B", "P", "B", "P", "B", "P", "B", "P", "B", "P", "B", "P", "B", "P", "B", "P", "B", "P", "B", "P", "B", "P", "B", "P", "B", "P", "B", "P", "B", "P", "B", "P", "B", "P", "B", "P", "B", "P", "B", "P", "B", "P", "B", "B", "P", "B", "P", "P", "B", "B", "B", "P", "B", "P", "P", "P", "Au", "Au", "Au", "Au", "Au", "Au", "Cu", "Cu", "Cu", "Cu", "Cu", "Cu", "Au", "Au", "Au", "Au", "Au", "Au", "Cu", "Cu", "Cu", "Cu", "Cu", "Cu", "Au", "Au", "Au", "Au", "Au", "Au", "Cu", "Cu", "Cu", "Cu", "Cu", "Cu"], "cartesian_positions_angstrom": [[-5.019, 6.721, -13.909], [-6.702, 4.472, -13.863], [-3.849, 2.094, -13.84], [0.223, 2.268, -13.819], [1.819, 4.536, -13.797], [-2.262, 4.373, -13.814], [-7.115, 6.769, -12.543], [-2.876, 6.71, -12.506], [-4.534, 4.38, -12.518], [-8.893, 4.475, -12.346], [-1.779, 2.241, -12.198], [-0.195, 4.384, -12.156], [-4.074, 2.053, -10.903], [-4.982, 6.624, -10.968], [0.699, 2.154, -10.84], [-6.695, 4.521, -10.941], [-2.62, 4.545, -10.828], [1.731, 5.019, -10.307], [-6.419, 3.436, -8.839], [-6.49, 7.973, -8.783], [-3.138, 3.384, -8.803], [-4.79, 2.386, -8.776], [-0.002, 3.355, -8.747], [-1.58, 2.237, -8.716], [-4.839, 6.938, -8.781], [1.577, 2.326, -8.639], [-4.817, 5.684, -7.272], [-1.602, 5.698, -7.252], [-3.192, 4.58, -7.224], [-8.014, 5.61, -7.205], [-6.396, 4.543, -7.207], [-0.015, 4.572, -7.185], [-1.601, 1.11, -7.164], [-0.014, -0.003, -7.149], [-4.802, 6.794, -5.626], [-6.402, 3.401, -5.62], [-4.804, 2.277, -5.62], [-3.206, 3.421, -5.624], [-8.017, 6.793, -5.612], [-6.409, 7.913, -5.596], [-1.614, 2.279, -5.595], [-0.007, 3.398, -5.614], [-6.409, 4.532, -4.006], [-4.807, 5.665, -4.006], [-3.205, 4.532, -4.006], [-1.602, 5.665, -4.006], [-9.614, 4.532, -4.006], [-8.012, 5.665, -4.006], [0.0, 4.532, -4.006], [-1.602, 1.133, -4.006], [-4.807, 6.798, -2.403], [-6.409, 3.399, -2.403], [-4.807, 2.266, -2.403], [-3.205, 3.399, -2.403], [-8.012, 6.798, -2.403], [-6.409, 7.931, -2.403], [-1.602, 2.266, -2.403], [0.0, 3.399, -2.403], [-6.409, 4.532, -0.801], [-4.807, 5.665, -0.801], [-3.205, 4.532, -0.801], [-1.602, 5.665, -0.801], [-6.409, 9.064, -0.801], [-8.012, 5.665, -0.801], [0.0, 4.532, -0.801], [-1.602, 1.133, -0.801], [-4.807, 6.798, 0.801], [-6.409, 3.399, 0.801], [-4.807, 2.266, 0.801], [-3.205, 3.399, 0.801], [-8.012, 6.798, 0.801], [-6.409, 7.931, 0.801], [-1.602, 2.266, 0.801], [0.0, 3.399, 0.801], [-6.409, 4.532, 2.403], [-4.807, 5.665, 2.403], [-3.205, 4.532, 2.403], [-1.602, 5.665, 2.403], [-9.614, 4.532, 2.403], [-8.012, 5.665, 2.403], [0.0, 4.532, 2.403], [-1.602, 1.133, 2.403], [-4.807, 6.798, 4.006], [-6.409, 3.399, 4.006], [-4.807, 2.266, 4.006], [-3.205, 3.399, 4.006], [-8.012, 6.798, 4.006], [-6.409, 7.931, 4.006], [-1.602, 2.266, 4.006], [0.0, 3.399, 4.006], [-6.42, 4.526, 5.612], [-4.813, 5.648, 5.597], [-3.207, 4.526, 5.628], [-1.602, 5.666, 5.622], [-9.631, 4.547, 5.595], [-8.024, 5.665, 5.614], [-0.004, 4.543, 5.621], [-1.61, 1.155, 5.627], [-4.835, 6.796, 7.15], [-6.42, 7.91, 7.164], [1.576, 2.31, 7.182], [-4.805, 2.275, 7.211], [-6.424, 3.34, 7.205], [-1.6, 2.311, 7.231], [-3.226, 3.415, 7.277], [-0.011, 3.434, 7.256], [-6.451, 4.598, 8.626], [-3.256, 4.669, 8.788], [-6.403, 9.032, 8.717], [-8.032, 5.619, 8.737], [0.002, 4.651, 8.787], [-1.549, 1.119, 8.82], [-4.906, 5.71, 8.783], [-1.632, 5.699, 8.843], [-6.304, 7.276, 10.318], [-1.056, 2.259, 10.86], [-1.896, 6.758, 10.96], [-7.376, 4.457, 10.838], [-3.387, 4.333, 10.976], [0.693, 4.302, 10.92], [1.384, 2.119, 12.198], [2.999, 4.488, 12.226], [-4.13, 6.742, 12.296], [-2.973, 2.121, 12.561], [-1.314, 4.448, 12.546], [-5.536, 4.506, 12.493], [-0.691, 2.101, 13.827], [-6.193, 6.778, 13.81], [-7.778, 4.501, 13.816], [0.928, 4.353, 13.856], [-1.963, 6.771, 13.88], [-3.49, 4.491, 13.94], [-1.299, 4.429, 15.308], [-4.083, 6.794, 15.375], [3.004, 4.418, 15.43], [-2.916, 2.168, 15.272], [-5.669, 4.526, 15.387], [1.384, 2.148, 15.426], [-0.798, 2.198, 16.827], [-3.478, 4.466, 16.842], [-6.129, 6.724, 16.955], [0.81, 4.465, 16.818], [-1.871, 6.731, 16.807], [-7.729, 4.456, 16.967], [-1.32, 4.465, 18.293], [-3.922, 6.674, 18.414], [2.862, 4.528, 18.412], [-2.93, 2.189, 18.278], [-5.555, 4.401, 18.45], [1.282, 2.264, 18.396]]}}], "run_times": ["structure search with the learned potential PET-MAD, 2 runs (150 to 152 atoms): 816 to 1,233 s each on 16 vCPUs (AMD EPYC).", "r²SCAN relaxation in our DFT code, 2 runs (150 to 152 atoms): 99 to 153 s each on 16 vCPUs (AMD EPYC).", "r²SCAN single point in our DFT code (152 atoms): 1,002 s on 16 vCPUs (AMD EPYC).", "r²SCAN single point in our DFT code (150 atoms): 342 s on 16 vCPUs (AMD EPYC)."]}